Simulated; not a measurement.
{"formula": "GeIrS3", "space_group": "P2_1/m", "property": "optical response and colour of a metal", "method": {"name": "r²SCAN+rVV10", "program": "dft", "known_error": "In our tests on 21 metals, its reflectance near 633 nm missed the measured one by 4 percentage points in the median, but by 19 to 28 in copper, TiN and AuAl₂, and in an earlier test by 38 in VN."}, "notes": ["The spectrum is that of independent particles, without local fields or spin–orbit coupling. The free electrons' damping isn't calculated, but taken as 0.1 eV. The transitions between bands are smeared by 0.1 eV, and their lifetimes, which would smooth peaks and dips, are left out.", "A reflectance is a flat surface's at normal incidence, and the colour is that of its mirror reflection in daylight. They and ε are means over polarisations. The film is free-standing and has that mean ε, and the sunlight is AM1.5G. The sphere is far smaller than the wavelength, and a value for a range is a mean over photon energy. The dip is the lowest clear local minimum from 390 to 750 nm, and its place is only rough.", "Local fields would change ε most for light polarised perpendicular to its layers.", "The lowest plasmon is taken as the first energy at which ε₁ rises through zero with an ε₂ under 2, or under 5 if that zero is sharp. The strongest peak of energy loss can lie far higher. Over 8 eV ε₁ often grazes zero, so the plasmon can be many eV wide, and another zero could have counted. Its energy hasn't been tested against measurement."], "structure": {"cell": {"a": 6.128, "b": 3.544, "c": 8.623, "beta": 91.56}, "sites": [["Ge", "2e", 0.0825, 0.25, 0.201], ["Ir", "2e", 0.4199, 0.25, 0.8254], ["S", "2e", 0.0936, 0.25, 0.6714], ["S", "2e", 0.4273, 0.25, 0.3185], ["S", "2e", 0.7099, 0.25, 0.0165]], "relaxed_in": "r²SCAN+rVV10", "starting_structure": "a calculated one from the Alexandria database"}, "values": {"unscreened_plasma_energy_of_free_electrons_eV": 1.85, "least_unscreened_plasma_energy_over_polarisations_eV": 1.5, "polarisation_of_plasmon_and_onset": "in the direction in which the crystal conducts best", "lowest_plasmon_eV": 21.35, "interband_onset_eV": 0.7, "reflectance_percent": {"450 nm": 35, "550 nm": 41, "633 nm": 39, "650 nm": 38}, "permittivity_at_633_nm": {"ε1": 13, "ε2": 11}, "dip_in_reflectance": {"wavelength_nm": 440, "reflectance_percent": 35}, "interband_ε2": {"0.5 eV": 3.8, "0.75 eV": 7.5, "1 eV": 8.2, "1.25 eV": 11, "1.5 eV": 10, "2 eV": 11, "3 eV": 12, "5 eV": 9.7}, "colour_CIELAB": {"L*": 70, "a*": -2, "b*": 6, "C*": 6}, "sunlight_absorbed_by_an_opaque_piece_percent": 62, "daylight_through_a_10_nm_film_percent": 34, "width_of_hyperbolic_range_eV": 0.09, "absorption_of_a_small_sphere_in_water_um2_per_um3": {"400 to 700 nm": 10, "700 to 1350 nm": 3.8}, "mean_interband_ε2_from_800_to_2500_nm": 8.6}, "ground_state": {"method": "r²SCAN+rVV10", "program": "dft", "energy_above_hull_meV_per_atom": 107, "magnetic_order": "none"}, "notes_on_the_results": {"notes": ["The free electrons' plasma energy is 1.85 eV (2.2 along b, 1.7 at 26° from a and 1.5 at 25° from c). The plasmon is given for light polarised in the direction in which the crystal conducts best. That polarisation's ε₁ first rises through zero at 0.52 eV, but with an ε₂ of 3.9 that is too damped to count as a plasmon. With such a loss a zero counts only if its width is under a fifth of its energy, and this one's width is 0.11 eV, which depends on the assumed damping. The lowest zero that is sharp, or has little loss, is the plasmon at 21.35 eV.", "Up to 8 eV, the mean ε₂ of the transitions between bands has local peaks of 11 at 1.4 eV, 13 at 2.2 eV, 12 at 3.1 eV and 11 at 5.5 eV. For light polarised in the direction in which the crystal conducts best, the ε₂ of the transitions between bands first reaches 1 at 0.70 eV. A clear window, in which it stays under 1 just above the plasmon, is looked for only where the plasmon lies under 5 eV.", "At 633 nm, by axis, ε is 10 + 7.4i at 19° from c, 13 + 9.3i at 18° from a and 17 + 15i along b. Depending on the polarisation, the reflectance runs from 33 to 46%, a contrast of 13 points.", "The absorption of a small sphere of it in water has no strong, clear peak between 0.5 and 5 eV, but rises to 37 μm² per μm³ by 5 eV. The sphere's plasmon needs ε₁ near −3.5 and a small ε₂.", "From 0.36 eV to 0.45 eV the crystal is hyperbolic: ε₁ is negative for one polarisation and positive for another, and in both larger in size than ε₂. The loss matters least at 0.39 eV, where ε is −13 + 8.2i along b and 12 + 7.1i at 14° from a. Its lower end is set by the positive ε₁, and just beyond it ε is 6.6 + 8.1i at 12° from a. Its upper end is set by the negative ε₁, and just beyond it ε is −5.0 + 5.3i along b."]}, "run_times": {"this_property": ["r²SCAN+rVV10 single point with independent-particle optics (10 atoms, 288 k-points, 115 bands, k·p interpolation between the k-points): 35 s on 16 vCPUs (AMD EPYC)."]}}